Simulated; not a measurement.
{"formula": "CaF2", "space_group": "Fm-3m", "property": "relaxed structure and formation energy", "method": {"name": "r²SCAN", "program": "dft", "known_error": "On oxides and halides in our tests, it missed measured formation enthalpies by 0.07 eV per atom and volumes by 1% on average. Its competing phases and elements may have used any of our builds. Put on one zero, their energies agreed within 0.13 meV per atom in nine of ten, but about one magnetic run in fifty ended in another state."}, "notes": ["The hull is built from a list of measured and predicted phases of these elements, in the same method. Most of those were relaxed by a learned potential and then loosely by DFT, which in a few left the potential's cell as it was.", "The formation energy is relative to fcc Ca and F₂ molecules.", "The gap of a halide in r²SCAN is typically 25 to 35% too narrow, by our tests."], "structure": {"cell": {"a": 5.439}, "sites": [["Ca", "4a", 0, 0, 0], ["F", "8c", 0.25, 0.25, 0.25]], "relaxed_in": "r²SCAN", "before_relaxation": {"source": "a calculated one from the Open Quantum Materials Database", "space_group": "Pa-3", "cell": {"a": 5.415}, "sites": [["Ca", "4a", 0, 0, 0], ["F", "8c", 0.3432, 0.3432, 0.3432]]}}, "values": {"formation_energy_eV_per_atom": -4.245, "energy_above_hull_meV_per_atom": 0, "cohesive_energy_eV_per_atom": 5.53, "band_gap_eV": 8.03, "gap_is_direct": false, "least_direct_gap_eV": 8.29, "density_g_per_cm3": 3.22, "volume_Å3_per_atom": 13.41, "magnetic_order": "none", "dimensions_of_bonding": 3, "is_polar": false, "nearest_neighbours_Å": {"Ca–F": 2.36}, "neighbours": {"Ca": "8 F at 2.36 Å [CaF₈ cube]", "F": "4 Ca at 2.36 Å"}, "shortest_distances_of_other_pairs_Å": {"Ca–Ca": 3.85}, "lowest_mixture_of_other_formulas": [{"formula": "CaF3", "space_group": "P2_1/m", "share_of_atoms": 0.8, "formation_energy_eV_per_atom": -3.108, "structure_is_by_analogy": true}, {"formula": "Ca2F", "space_group": "Cm", "share_of_atoms": 0.2, "formation_energy_eV_per_atom": -1.997, "structure_is_from": "the Materials Project"}], "energy_above_that_mixture_meV_per_atom": -1359}, "measured": ["Measured at 298 K: a = 5.463 Å (Schreyer et al., Journal of Applied Crystallography, 2014; COD 2300449). The relaxed volume is 1.3% smaller.", "The measured enthalpy of formation is −4.219 eV per atom, at 298 K, from the enthalpy of precipitation, taken here to be of the form with space group Fm-3m (Finch et al., Canadian Journal of Chemistry, 1968).", "The measured band gap is 12.1 eV, at an unstated temperature, taken here to be of the form with space group Fm-3m (quoted by Osanloo et al., Nature Communications, 2021).", "Another published value of the band gap is 11.8 ± 0.1 eV, at 298 K, by two-photon excitation, on a single crystal, taken here to be of the form with space group Fm-3m (quoted by Rodnyi, Physics of the Solid State, 2024).", "The measured least direct gap is 12.1 eV, at an unstated temperature, by ultraviolet reflectance (quoted by Cadelano and Cappellini, arXiv:1107.5962, 2011).", "The measured optical gap is 11.11 eV, the resonance of the exciton at Γ, at room temperature, by ultraviolet reflectance, on a single crystal, taken here to be of the form with space group Fm-3m (Letz et al., arXiv:cond-mat/0306510, 2003).", "The measured bulk modulus is 84.5 GPa, at 298 K, by ultrasonic pulse superposition, on a single crystal (Jones, thesis, 1976).", "The measured isotropic shear modulus is 42.7 GPa, at 298 K, by ultrasonic pulse superposition, on a single crystal (Jones, thesis, 1976).", "The measured isotropic Young's modulus is 110 GPa (quoted by Sanghera et al., Materials, 2012).", "The measured hardness is 1.87 GPa, a Vickers hardness, under a 50 g load, by indentation, on a single crystal (Newberg et al., NTIS Report AD-A023 460, 1976).", "The measured Debye temperature is 514 K, from the elastic constants, on a single crystal (Huffman and Norwood, Physical Review, 1960).", "The measured melting point is 1691 K (quoted by Shang et al., arXiv:2505.10692, 2025).", "The measured heat capacity is 22.9 J/(K·mol of atoms), at 300 K (quoted by Nath et al., arXiv:1603.06924, 2016).", "The measured standard entropy is 22.83 J/(K·mol of atoms), at 298 K, from a thermochemical table (quoted by the CRC Handbook of Chemistry and Physics, 2000).", "The measured linear thermal expansion is 18.85 × 10⁻⁶/K, at 273 K (quoted by Xiao et al., arXiv:2202.11041, 2022).", "The measured Grüneisen parameter is 1.83, from expansion, bulk modulus and heat capacity (assessed by Jones, thesis, 1976).", "The measured thermal conductivity of the lattice is 9.7 W/(m K), at room temperature, by a dynamic two-strip method (quoted by Faraji et al., arXiv:2102.06745, 2021).", "The measured static permittivity is 6.8, at 300 K, by the method of substitution, on single crystals (Andeen et al., Journal of Applied Physics, 1971).", "The measured electronic permittivity is 2.05, at 300 K, by infrared reflectivity, on a single crystal (Aleshchenko et al., arXiv:2012.01962, 2020).", "The measured refractive index is 1.429, for light of 1 μm, at 295 K, by minimum-deviation refractometry, on a single crystal (Leviton et al., arXiv:0805.0096, 2008).", "The measured isotropic chemical shift of its F atoms is −108 ppm, relative to CFCl₃, by magic-angle-spinning NMR (Sadoc et al., arXiv:1105.1645, 2011).", "The measured lowest 4f–5d absorption of dilute Ce³⁺ in this crystal is 4.04 eV (assessed by Dorenbos, Journal of Materials Chemistry C, 2023).", "The measured elastic constants are C₁₁ = 165.1 GPa and C₄₄ = 33.8 GPa, at 298 K, by ultrasonic pulse superposition, on a single crystal (Jones, thesis, 1976).", "The measured elastic constant C₁₂ is 44.5 GPa, at room temperature, on a single crystal (quoted by Yousefpour and Bhattacharya, arXiv:2612.09144, 2026).", "A measured enthalpy of formation is usually for about 298 K, and from the elements in their standard states. It includes zero-point motion and the heat that the compound and its elements take up from 0 K, which a calculated formation energy leaves out.", "A measured gap includes the effects of vibrations and of spin–orbit coupling, which usually narrow it, and an optical one is lower again by the exciton's binding. Where the gap is indirect, a value that isn't said to be direct or indirect may be the lowest direct gap.", "Measured: band gap 12.0 eV.", "Measured: band gap 12.2 eV (fluorite, low temperature).", "Measured: band gap 12.0 eV (approximate value).", "Measured: cohesive energy 374 kcal/mol.", "Measured: cohesive energy 5.36 eV per atom (heats of formation).", "Measured: cohesive energy 1548 kJ/mol, or 5.348 eV per atom (enthalpy of atomization).", "Measured: density 3.2 g/cm³ (fluorite, colorless).", "Measured: density 3.18 g/cm³ (natural).", "Measured: density 3.18 g/cm³ (CaF2 type).", "Measured: formation enthalpy -1219.6 kJ/mol.", "Measured: formation enthalpy -1219.6 kJ/mol (fluorite, 298.15 K).", "Measured: formation enthalpy -290.3 kcal/mol.", "Measured: smallest direct gap 11.7 eV (fluorite, single crystal, Γ15-Γ1 interband transition, above exciton peak, reflection spectra).", "Measured: smallest direct gap 12.1 eV (far-UV reflectance).", "Measured: volume 13.59 Å³/atom (diffraction).", "Measured: volume 13.59 Å³/atom (298 K, diffraction)."], "notes_on_the_results": {"notes": ["DFT reaches this structure both by itself and after a learned potential has taken the relaxation's first steps. No distortion of lower symmetry was looked for, except any that an order of spins or orbitals brings, so the crystal may be unstable against one.", "The crystal's relaxation began in space group Pa-3 with 12 atoms in the primitive cell, and ended within 0.03 Å of the higher symmetry of space group Fm-3m.", "Through its 8 F, Ca shares edges with 12 Ca.", "Only estimates put some other structures of this formula higher, so one may still be lower. They rest partly on a stored DFT result in the DFT code's r²SCAN+rVV10, shifted by a fit to the scale of the DFT code's r²SCAN, and partly on a structure that a learned potential relaxed, and DFT didn't. The nearest are in space groups Pnma and P4_2/mnm, and are estimated to lie about 25 and 85 meV per atom higher.", "The relaxed crystal is itself among the listed phases, one from the Materials Project, and the Materials Project or the COD lists a sample in its space group.", "No moments survive from a start with parallel spins.", "The band gap is indirect, from X to Γ. The least direct gap lies at Γ."]}, "run_times": {"relaxation_and_ground_state": ["The learned potential PET-MAD, first guess at the structure, which DFT may not use (12 atoms): 13 s on 4 vCPUs (AMD EPYC).", "r²SCAN single point, 5 runs: from 3 s (3 atoms, 6×6×6 k-mesh, spin-polarised) to 5 s (12 atoms, 256 k-points) on 4 vCPUs (AMD EPYC), summing to 19 s.", "r²SCAN relaxation, 3 runs: from 3 s (3 atoms, 6×6×6 k-mesh, 2 steps) to 11 s (12 atoms, 54 k-points, 9 steps) on 4 vCPUs (AMD EPYC), summing to 22 s.", "r²SCAN single point with band energies, 2 runs (3 atoms, 6×6×6 k-mesh): 2 s (bands at 12 k-points) and 4 s (bands at 68 k-points) on 4 vCPUs (AMD EPYC).", "Together these used 4.0 vCPU-minutes."]}}